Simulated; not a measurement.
{"formula": "TiVZn2", "space_group": "P4/mmm", "property": "magnetic ground state among collinear orders", "method": {"name": "r²SCAN", "program": "dft", "known_error": "On metals of V to Ni other than oxides and halides in our tests, it told rightly whether a magnet has a net moment or is an antiferromagnet in 82 of 96, made strong magnets' net moments 14% too large on average, and gave moments to 13 of 22 that have no magnetic order. Its competing phases and elements may have used any of our builds. Put on one zero, their energies agreed within 0.13 meV per atom in nine of ten, but about one magnetic run in fifty ended in another state."}, "notes": ["The moments are spins alone, and a site's is that within a sphere whose radius is about 0.4 of its atom's shortest bond.", "Plain r²SCAN's moments in the antiferromagnetic metals that we tested were about right where the measured ones are large, but 1 to 2 μB too high where those are about 2 μB or less. Plain r²SCAN also gives moments, small or large, to many metals that have no magnetic order."], "caution": "Some of these results are doubtful; see the notes after them.", "values": {"magnetic_order": "antiferromagnetic", "kind_of_order_is_decided_in_this_method": true, "net_moment_μB_per_formula_unit": 0.0, "site_moments_μB": {"Ti": [0.37, -0.37], "V": [1.6, -1.6]}, "list_of_orders": [{"order": "spins opposed in half of the Ti–V pairs at 2.73 Å, 1/3 of the Ti–Ti pairs at 3.86 Å and all of the V–V pairs at 3.86 Å (0.2 μB on Ti)", "energy_meV_per_magnetic_atom": -83}, {"order": "spins opposed in half of the Ti–V pairs at 2.73 Å, 2/3 of the Ti–Ti pairs at 3.86 Å and all of the V–V pairs at 3.86 Å (0.2 μB on Ti)", "energy_meV_per_magnetic_atom": -83}, {"order": "spins opposed in all of the V–V pairs at 3.86 Å (0.1 μB on Ti)", "energy_meV_per_magnetic_atom": -81}, {"order": "spins opposed in all of the Ti–V pairs at 2.73 Å, 1/3 of the Ti–Ti pairs at 3.86 Å and 1/3 of the V–V pairs at 3.86 Å", "energy_meV_per_magnetic_atom": -29}, {"order": "Ti opposed to V (spins opposed in all of the Ti–V pairs at 2.73 Å, none of the Ti–Ti pairs at 3.86 Å and none of the V–V pairs at 3.86 Å) (0.6 μB on Ti and 1.1 μB on V)", "energy_meV_per_magnetic_atom": 0}]}, "structure": {"cell": {"a": 3.829, "c": 3.969}, "sites": [["Ti", "1a", 0, 0, 0], ["V", "1c", 0.5, 0.5, 0], ["Zn", "2e", 0, 0.5, 0.5]], "relaxed_in": "r²SCAN", "starting_structure": "a calculated one from the Alexandria database"}, "ground_state": {"method": "r²SCAN", "program": "dft", "energy_above_hull_meV_per_atom": 60}, "notes_on_the_results": {"notes": ["By their coarse meshes of k-points, the list's energies can be several meV off.", "Spins are opposed in all of the V–V pairs at 3.83 Å and in all at 3.97 Å. The spins form alternating (111) layers, 2.2 Å apart.", "This is the lowest state found from 13 collinear starts. The list's distances and energies, per V, are from rougher runs with fewer k-points, on the structure relaxed from parallel spins. The order that ends lowest has half of Ti–V at 2.73 Å, all of Ti–Ti at 3.86 Å and all of V–V at 3.86 Å opposed. With the two compared states relaxed and with the full k-points, this state lies 91 meV per V below the state that parallel spins led to. The order that is lowest in the list ends 1.6 meV per V above this one. Some spins of a parallel start turned over by themselves, so there is no relaxed parallel state to compare with. The list leaves out further states, from −61 up.", "In its magnetic order, a distortion strains the crystal by up to 1.0%, which is averaged out in the structure that is given."]}}